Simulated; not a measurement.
{"material": "amorphous Al₀.₈Si₀.₂O₀.₃₆N₀.₈₃ on InAlAs₂", "family": "amorphous insulators on silicon, germanium and other cubic channels", "design": {"channel": "InAlAs2", "host": "Al", "guest": "Si", "share": 0.2, "nitrogen": 0.7}, "what": "one cell of amorphous Al₀.₈Si₀.₂O₀.₃₆N₀.₈₃", "formula": "Al48N50O21Si12", "method": "Quenched from the melt with the learned potential PET-MAD, which also gave the vibrations, and relaxed with its cell in r²SCAN (our DFT code). The gap with vibrations is from one snapshot, so its difference from the gap at rest is noisy. A gap is at Γ. It passes over one filled level for every 20 anions, and up to as many empty ones that are spread over fewer than ten atoms. Our DFT code is version 0.2.0, and VASP is version 6.6.1, in our patched build r10. PET-MAD gives forces in two ways, as the gradient of its energy and by a quicker direct prediction, which needn't agree with it. This cell was quenched with the gradient, and the glasses in the method's own check against measurements with the direct forces. The optical permittivity is from r²SCAN in VASP.", "check_against_measurements": {"summary": "This method failed its check, against internal photoemission from one group on 12 channels and photoemission from seven groups on silicon. Between channels, a change in the insulator's conduction edge over the channel's valence edge was 0.68 eV off (root mean square), where 0.5 was allowed and predicting no change gives 0.70. A change of insulator was 0.69 eV off for electrons, against 0.64, and 0.87 for holes, against 0.92. Without silica, both were about twice as far off as predicting no change. Against internal photoemission, the conduction edges of insulators other than silica lay 0.5 eV too low on silicon, on average, and 0.5 eV too high on germanium. Barriers for holes were 0.7 eV too high on average, and Al₂O₃'s and HfO₂'s on silicon 0.9 to 2.3 eV too high. Nine of the alloy channels weren't compared, SiGe among them. The channel's gap, which the barrier for electrons subtracts, is unchecked, as are the density, the permittivity and the bonds.", "properties": {}}, "caveats": ["By our own rule, a cell is partly crystallised if its cations' strongest Bragg peak is over half a perfect crystal's. Glassy ones have 0.15 to 0.4 of it, and some lie between.", "The hybrid's gaps of these glasses can miss those of real films by about 2 eV either way. Silica's is 9.9 eV against a measured 8.9 (Afanas'ev and Stesmans, 2000)."], "quench_ps": 13.8, "partly_crystallised": false, "density_g_cm3": 2.956, "optical_permittivity_zz": 3.7, "gap_ev": {"r2scan": 3.224, "hse06": 4.069, "dielectric_dependent_pbe0": 4.977, "dielectric_dependent_pbe0_with_vibrations": 4.76}, "cations": {"Al": {"anions_around": 4.083, "median_bond_angstrom": 1.869}, "Si": {"anions_around": 4.0, "median_bond_angstrom": 1.716}}, "largest_force_left_ev_angstrom": 0.026, "structure_from_learned_potential": {"lattice_angstrom": [[11.485, 0.0, 0.0], [0.0, 11.485, 0.0], [0.0, 0.0, 11.485]], "sites_fractional": [["Si", 0.4261, 0.2416, 0.58], ["O", 0.4049, 0.6035, 0.5223], ["Al", 0.9068, 0.3381, 0.9086], ["Al", 0.3956, 0.4169, 0.7893], ["N", 0.6468, 0.0928, 0.76], ["N", 0.9201, 0.7171, 0.8189], ["Al", 0.1627, 0.7976, 0.5623], ["N", 0.2916, 0.3683, 0.9089], ["N", 0.8354, 0.4965, 0.2828], ["O", 0.6579, 0.3288, 0.2436], ["Al", 0.2287, 0.3683, 0.5012], ["Al", 0.359, 0.9951, 0.5368], ["Al", 0.0368, 0.1289, 0.311], ["N", 0.4788, 0.4525, 0.3089], ["O", 0.2123, 0.7355, 0.426], ["O", 0.2458, 0.3036, 0.357], ["Al", 0.7093, 0.8782, 0.4564], ["Al", 0.1668, 0.5708, 0.7456], ["N", 0.8792, 0.9779, 0.8952], ["N", 0.6824, 0.6354, 0.8867], ["Si", 0.7624, 0.7071, 0.7813], ["Al", 0.1406, 0.3907, 0.277], ["Al", 0.5142, 0.6636, 0.8697], ["N", 0.6649, 0.6329, 0.3486], ["Si", 0.2977, 0.1659, 0.3562], ["Al", 0.48, 0.4793, 0.4697], ["Al", 0.8264, 0.6612, 0.3007], ["N", 0.2411, 0.9285, 0.6162], ["O", 0.8417, 0.2171, 0.8459], ["N", 0.0216, 0.8766, 0.0625], ["Al", 0.6567, 0.4886, 0.2674], ["Al", 0.8182, 0.4666, 0.671], ["N", 0.8727, 0.3398, 0.0693], ["N", 0.6798, 0.5096, 0.0939], ["Al", 0.3827, 0.7193, 0.1177], ["N", 0.4454, 0.1455, 0.93], ["N", 0.3669, 0.5627, 0.1074], ["N", 0.7707, 0.9812, 0.1391], ["N", 0.1105, 0.3666, 0.116], ["Al", 0.2821, 0.8415, 0.7599], ["N", 0.4165, 0.2695, 0.7242], ["O", 0.9852, 0.1319, 0.1333], ["O", 0.7289, 0.3402, 0.6877], ["N", 0.4828, 0.5067, 0.889], ["N", 0.6011, 0.7636, 0.5149], ["Si", 0.3828, 0.5498, 0.251], ["Al", 0.749, 0.8626, 0.234], ["Al", 0.7257, 0.9611, 0.8336], ["O", 0.0267, 0.6614, 0.2641], ["O", 0.3837, 0.371, 0.5235], ["Al", 0.8474, 0.4967, 0.1218], ["Al", 0.1048, 0.239, 0.74], ["Al", 0.4879, 0.9913, 0.2869], ["O", 0.0519, 0.3069, 0.8765], ["Al", 0.1377, 0.0154, 0.7075], ["Al", 0.6341, 0.4831, 0.9355], ["Al", 0.1818, 0.9697, 0.1843], ["N", 0.6441, 0.1685, 0.0724], ["N", 0.4316, 0.6973, 0.2914], ["Si", 0.5428, 0.24, 0.9907], ["N", 0.9966, 0.2906, 0.2985], ["Si", 0.9919, 0.2807, 0.1463], ["N", 0.104, 0.549, 0.8882], ["N", 0.8331, 0.8151, 0.3655], ["N", 0.0138, 0.1156, 0.6839], ["Al", 0.6661, 0.6717, 0.0523], ["Al", 0.8829, 0.3749, 0.3861], ["N", 0.6466, 0.3266, 0.9235], ["N", 0.7887, 0.6281, 0.6496], ["N", 0.6265, 0.467, 0.5211], ["Al", 0.4844, 0.8971, 0.9871], ["Al", 0.3279, 0.2239, 0.8496], ["N", 0.1143, 0.4753, 0.44], ["Al", 0.5021, 0.3014, 0.2427], ["Al", 0.0773, 0.7805, 0.1783], ["N", 0.2293, 0.7066, 0.6795], ["O", 0.2572, 0.048, 0.0637], ["O", 0.0398, 0.5693, 0.6512], ["N", 0.493, 0.9816, 0.6356], ["N", 0.3317, 0.15, 0.5045], ["Si", 0.0385, 0.4483, 0.5657], ["Al", 0.9204, 0.0958, 0.8014], ["N", 0.4523, 0.3075, 0.0897], ["Al", 0.4818, 0.0479, 0.7993], ["N", 0.5668, 0.2045, 0.5486], ["Al", 0.1352, 0.6142, 0.3649], ["Al", 0.3942, 0.1215, 0.1021], ["N", 0.6073, 0.8813, 0.3184], ["Al", 0.9125, 0.9973, 0.0682], ["Al", 0.9998, 0.8567, 0.9005], ["Si", 0.6119, 0.0747, 0.6088], ["O", 0.3801, 0.9273, 0.3893], ["Al", 0.2386, 0.006, 0.9137], ["N", 0.6947, 0.8337, 0.7479], ["N", 0.214, 0.128, 0.8053], ["Al", 0.1465, 0.4064, 0.9616], ["Al", 0.5581, 0.8252, 0.6582], ["O", 0.7646, 0.728, 0.1568], ["Al", 0.9439, 0.6972, 0.6428], ["Al", 0.6963, 0.2412, 0.7987], ["Al", 0.9717, 0.8892, 0.4096], ["O", 0.88, 0.4712, 0.8263], ["N", 0.3805, 0.9288, 0.8664], ["N", 0.4274, 0.1532, 0.2741], ["O", 0.3139, 0.5168, 0.7094], ["Al", 0.6795, 0.6164, 0.5198], ["Si", 0.5616, 0.7407, 0.3631], ["O", 0.2446, 0.5317, 0.289], ["Al", 0.6763, 0.3201, 0.5399], ["N", 0.1913, 0.09, 0.2919], ["O", 0.9163, 0.588, 0.0243], ["N", 0.1349, 0.3535, 0.6314], ["O", 0.074, 0.8907, 0.288], ["N", 0.9497, 0.0474, 0.4079], ["Al", 0.3097, 0.8009, 0.3272], ["N", 0.5113, 0.7434, 0.0171], ["N", 0.8986, 0.428, 0.5398], ["N", 0.1397, 0.9016, 0.8331], ["Al", 0.7167, 0.306, 0.099], ["O", 0.786, 0.257, 0.4455], ["N", 0.7224, 0.0167, 0.5315], ["Al", 0.392, 0.4412, 0.0146], ["Si", 0.9622, 0.5866, 0.8922], ["Si", 0.3622, 0.6415, 0.65], ["N", 0.2534, 0.8132, 0.1742], ["N", 0.0065, 0.8033, 0.5466], ["Al", 0.8328, 0.1137, 0.4756], ["Si", 0.6444, 0.0262, 0.0834], ["N", 0.455, 0.7231, 0.7319], ["N", 0.4973, 0.9866, 0.1242], ["O", 0.626, 0.9587, 0.9519]]}, "structure_after_r2scan": {"lattice_angstrom": [[11.426, 0.029, -0.211], [0.029, 11.618, -0.149], [-0.211, -0.149, 11.298]], "sites_fractional": [["Si", 0.4297, 0.24, 0.5785], ["O", 0.4068, 0.5981, 0.5222], ["Al", 0.9069, 0.3435, 0.9079], ["Al", 0.39, 0.4176, 0.7869], ["N", 0.6513, 0.0937, 0.7651], ["N", 0.9225, 0.7183, 0.827], ["Al", 0.1626, 0.7953, 0.5588], ["N", 0.2901, 0.3675, 0.9036], ["N", 0.8364, 0.4981, 0.2883], ["O", 0.6604, 0.3289, 0.2419], ["Al", 0.2308, 0.3662, 0.5017], ["Al", 0.357, 0.9956, 0.5373], ["Al", 0.0354, 0.1296, 0.3138], ["N", 0.4822, 0.4536, 0.3065], ["O", 0.2184, 0.7305, 0.427], ["O", 0.2447, 0.3001, 0.3557], ["Al", 0.7147, 0.8818, 0.4615], ["Al", 0.1708, 0.5807, 0.7532], ["N", 0.8798, 0.9815, 0.8962], ["N", 0.6836, 0.633, 0.8883], ["Si", 0.7633, 0.706, 0.7863], ["Al", 0.1404, 0.3902, 0.2784], ["Al", 0.5157, 0.6599, 0.8693], ["N", 0.6634, 0.634, 0.3474], ["Si", 0.2959, 0.1636, 0.3517], ["Al", 0.4835, 0.4758, 0.4705], ["Al", 0.8232, 0.6628, 0.3048], ["N", 0.2359, 0.9308, 0.6105], ["O", 0.841, 0.2191, 0.8514], ["N", 0.0287, 0.8885, 0.0693], ["Al", 0.6577, 0.4888, 0.2668], ["Al", 0.8146, 0.4687, 0.6688], ["N", 0.871, 0.3426, 0.0692], ["N", 0.6788, 0.5134, 0.0956], ["Al", 0.3805, 0.7158, 0.1178], ["N", 0.4392, 0.1439, 0.9245], ["N", 0.363, 0.5618, 0.1049], ["N", 0.766, 0.975, 0.1329], ["N", 0.1104, 0.3623, 0.1149], ["Al", 0.2721, 0.8506, 0.7571], ["N", 0.4177, 0.2743, 0.7224], ["O", 0.978, 0.1344, 0.1297], ["O", 0.7313, 0.3406, 0.6914], ["N", 0.4813, 0.5064, 0.8892], ["N", 0.6051, 0.7661, 0.5145], ["Si", 0.3826, 0.5497, 0.2507], ["Al", 0.7485, 0.8641, 0.2353], ["Al", 0.7257, 0.9609, 0.8366], ["O", 0.0316, 0.6585, 0.2593], ["O", 0.3892, 0.3677, 0.5194], ["Al", 0.8475, 0.4976, 0.1256], ["Al", 0.0952, 0.241, 0.7315], ["Al", 0.4866, 0.991, 0.2873], ["O", 0.0494, 0.3105, 0.8702], ["Al", 0.1234, 0.0164, 0.6932], ["Al", 0.6333, 0.4817, 0.9366], ["Al", 0.1731, 0.9675, 0.1713], ["N", 0.6437, 0.165, 0.0676], ["N", 0.4293, 0.6983, 0.2915], ["Si", 0.5378, 0.2382, 0.9883], ["N", 0.9965, 0.2904, 0.2997], ["Si", 0.9912, 0.2805, 0.1456], ["N", 0.1084, 0.5519, 0.8944], ["N", 0.8343, 0.8166, 0.3684], ["N", 0.9905, 0.1183, 0.6695], ["Al", 0.6654, 0.6705, 0.0553], ["Al", 0.8809, 0.3706, 0.3884], ["N", 0.6423, 0.3256, 0.9283], ["N", 0.7902, 0.6292, 0.6512], ["N", 0.6352, 0.4638, 0.5187], ["Al", 0.4751, 0.8906, 0.9883], ["Al", 0.3245, 0.2242, 0.8379], ["N", 0.1178, 0.4765, 0.4407], ["Al", 0.5028, 0.3012, 0.2432], ["Al", 0.0788, 0.7793, 0.1814], ["N", 0.2336, 0.7112, 0.6826], ["O", 0.2524, 0.0502, 0.058], ["O", 0.0453, 0.573, 0.6534], ["N", 0.4964, 0.9797, 0.6378], ["N", 0.3324, 0.1485, 0.5027], ["Si", 0.0414, 0.4517, 0.5654], ["Al", 0.9119, 0.0975, 0.8007], ["N", 0.4497, 0.3057, 0.0883], ["Al", 0.4904, 0.0363, 0.8075], ["N", 0.5702, 0.2002, 0.5489], ["Al", 0.1393, 0.6104, 0.363], ["Al", 0.3906, 0.1222, 0.0993], ["N", 0.6073, 0.8824, 0.3187], ["Al", 0.9085, 0.0011, 0.0689], ["Al", 0.0005, 0.8624, 0.9024], ["Si", 0.6174, 0.0726, 0.6114], ["O", 0.3797, 0.9288, 0.3876], ["Al", 0.2344, 0.0147, 0.905], ["N", 0.698, 0.8316, 0.753], ["N", 0.2031, 0.1314, 0.7936], ["Al", 0.148, 0.4062, 0.9616], ["Al", 0.561, 0.8229, 0.659], ["O", 0.7673, 0.7291, 0.159], ["Al", 0.945, 0.698, 0.6465], ["Al", 0.6944, 0.2435, 0.8002], ["Al", 0.9749, 0.8901, 0.4121], ["O", 0.8811, 0.4754, 0.8277], ["N", 0.3738, 0.9285, 0.8637], ["N", 0.427, 0.1536, 0.2728], ["O", 0.3103, 0.5199, 0.7066], ["Al", 0.6801, 0.6165, 0.5181], ["Si", 0.5623, 0.7436, 0.3626], ["O", 0.2473, 0.526, 0.2889], ["Al", 0.6816, 0.3137, 0.5383], ["N", 0.1877, 0.0887, 0.2833], ["O", 0.92, 0.585, 0.0304], ["N", 0.1334, 0.349, 0.6258], ["O", 0.084, 0.8821, 0.2995], ["N", 0.9561, 0.0461, 0.4112], ["Al", 0.3045, 0.8038, 0.3254], ["N", 0.5096, 0.7411, 0.0194], ["N", 0.9002, 0.4329, 0.541], ["N", 0.1299, 0.9112, 0.825], ["Al", 0.7181, 0.3006, 0.0965], ["O", 0.7991, 0.248, 0.4593], ["N", 0.7357, 0.0171, 0.5442], ["Al", 0.3934, 0.44, 0.0132], ["Si", 0.9653, 0.5885, 0.8981], ["Si", 0.3643, 0.6412, 0.6502], ["N", 0.2523, 0.8125, 0.1672], ["N", 0.006, 0.8034, 0.5525], ["Al", 0.8639, 0.1124, 0.5142], ["Si", 0.6378, 0.0252, 0.081], ["N", 0.4667, 0.7171, 0.7285], ["N", 0.4944, 0.9876, 0.1223], ["O", 0.6102, 0.9607, 0.9416]]}, "run_times": ["r²SCAN and HSE06 on the channel's crystal in our DFT code (8 atoms): 322 s on 16 vCPUs (Intel Xeon).", "melt and quench of the insulator on the channel with PET-MAD, 10 runs (285 atoms): 717 to 1,866 s each on 16 vCPUs (AMD EPYC, Intel Xeon).", "r²SCAN relaxation of the stack in our DFT code, 10 runs (285 atoms): 189 to 485 s each on 16 vCPUs (AMD EPYC, Intel Xeon).", "melt, quench and vibrations of the glass with PET-MAD, on its energy's gradient, 6 runs (131 atoms): 5,900 to 5,985 s each on 4 vCPUs (AMD EPYC).", "r²SCAN relaxation of the glass in our DFT code, 6 runs (131 atoms): 82 to 400 s each on 16 vCPUs (AMD EPYC, Intel Xeon).", "levels of the glass in our DFT code, once with HSE06 and twice with dielectric-dependent PBE0, 6 runs (131 atoms): 157 to 368 s each on 16 vCPUs (AMD EPYC, Intel Xeon)."]}